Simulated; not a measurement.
{"formula": "C13H13N3O5", "space_group": "P-1", "property": "orbital make-up of the electronic states", "method": {"name": "r²SCAN+rVV10, with Löwdin's projections of the states", "program": "our DFT code", "known_error": "In our tests on 61 crystals, our DFT code and VASP agreed within 0.05 eV on a centre and 1 point on a share nine times in ten, but another choice of orbitals often changes a share by 10 to 60% of itself, and typically moves a centre by 0.1 eV, or by 0.3 for an early metal's d and 0.7 for a metal's p."}, "notes": ["Our DFT code projects the states on free atoms' orbitals, made orthogonal by Löwdin's method, and our own script averages over energy, so counts and shares are approximate.", "A shell's centre is the mean energy of the middle 80% of its filled states, over all its element's atoms, and its marks are the means around their 10% and 90% points. Its count includes its share of the bonds, so a formally empty shell has one too.", "Energies are from the valence-band top, and states are counted down to −12 eV. A shell may have gaps between its marks, so its centre is a mean and needn't be a level. Weight in a distant band can pull a mark far out, and the centre too.", "The shares of the highest filled and the lowest empty state are means over any states that are degenerate with them. Those within 0.3 eV can differ, since a flatter band nearby can outweigh that state.", "The rest of the states lies in shells that aren't named, such as most elements' outer s, or in no orbital, as between the atoms."], "caution": "Some of these results are doubtful; see the notes after them.", "values": {"filled_shells": {"C 2p": {"electrons_per_atom": 2.7, "centre_eV": -5.29, "lower_mark_eV": -9.8, "upper_mark_eV": -1.2}, "H 1s": {"electrons_per_atom": 0.6, "centre_eV": -6.26, "lower_mark_eV": -10.0, "upper_mark_eV": -3.4}, "O 2p": {"electrons_per_atom": 4.5, "centre_eV": -4.54, "lower_mark_eV": -8.8, "upper_mark_eV": -1.7}, "N 2p": {"electrons_per_atom": 2.8, "centre_eV": -5.45, "lower_mark_eV": -9.0, "upper_mark_eV": -0.4}}, "shares_within_0.3_eV_of_the_valence_band_top_percent": {"C 2p": 64, "O 2p": 22, "N 2p": 11, "H 1s": 1, "the rest": 2}, "shares_within_0.3_eV_of_the_conduction_band_bottom_percent": {"C 2p": 38, "N 2p": 34, "O 2p": 25, "the rest": 2}, "shares_of_the_highest_filled_state_percent": {"C 2p": 65, "O 2p": 24, "N 2p": 9, "H 1s": 1, "the rest": 1}, "shares_of_the_lowest_empty_state_percent": {"C 2p": 36, "N 2p": 34, "O 2p": 27, "the rest": 2}}, "structure": {"cell": {"a": 7.018, "b": 8.448, "c": 11, "alpha": 75.68, "beta": 87.18, "gamma": 82.87}, "sites": [["C", "2i", 0.1034, 0.0058, 0.287], ["C", "2i", 0.1153, 0.0404, 0.1551], ["C", "2i", 0.1382, 0.1254, 0.3492], ["C", "2i", 0.1594, 0.1913, 0.0872], ["C", "2i", 0.179, 0.2778, 0.2804], ["C", "2i", 0.1904, 0.3133, 0.1487], ["C", "2i", 0.2878, 0.5844, 0.5887], ["C", "2i", 0.298, 0.6498, 0.9059], ["C", "2i", 0.3057, 0.6818, 0.7727], ["C", "2i", 0.3357, 0.7728, 0.9636], ["C", "2i", 0.3453, 0.8347, 0.7009], ["C", "2i", 0.373, 0.9251, 0.8928], ["C", "2i", 0.3775, 0.9533, 0.7627], ["H", "2i", 0.0333, 0.7879, 0.3007], ["H", "2i", 0.0912, 0.6155, 0.1696], ["H", "2i", 0.0849, 0.9477, 0.1083], ["H", "2i", 0.1201, 0.3875, 0.783], ["H", "2i", 0.1307, 0.0973, 0.4508], ["H", "2i", 0.1643, 0.2204, 0.9857], ["H", "2i", 0.2048, 0.3718, 0.3272], ["H", "2i", 0.179, 0.6819, 0.5433], ["H", "2i", 0.2652, 0.4676, 0.57], ["H", "2i", 0.3395, 0.7455, 0.065], ["H", "2i", 0.3548, 0.8625, 0.5997], ["H", "2i", 0.3985, 1.0228, 0.935], ["H", "2i", 0.4302, 0.616, 0.5548], ["O", "2i", 0.0123, 0.3229, 0.7913], ["O", "2i", 0.0565, 0.8618, 0.3556], ["O", "2i", 0.2731, 0.5582, 0.7224], ["O", "2i", 0.4115, 0.1412, 0.5735], ["O", "2i", 0.4651, 0.2128, 0.7437], ["N", "2i", 0.2277, 0.4707, 0.0862], ["N", "2i", 0.2591, 0.4929, 0.9687], ["N", "2i", 0.421, 0.1128, 0.6886]], "relaxed_in": "r²SCAN+rVV10", "starting_structure": "a measured one from the Crystallography Open Database"}, "ground_state": {"method": "r²SCAN+rVV10", "program": "our DFT code", "energy_above_hull_meV_per_atom": 358, "magnetic_order": "none"}, "notes_on_the_results": {"notes": ["What a shell has below the lowest energy that is counted, as in the 2s bands of N, O and F, is left out, so its count can be short. That limit may run through a band here, so the marks and centres of H 1s may depend on it.", "The remaining notes are on the crystal's structure and ground state.", "Its volume ends 6% smaller than in the measured structure from which it began. The calculation leaves out thermal and zero-point expansion.", "In our tests on crystals of molecules, so narrow a gap in r²SCAN+rVV10 was typically 25 to 40% narrower than HSE06's, which may itself be too narrow."]}, "run_times": {"this_property": ["Our DFT code, r²SCAN+rVV10 single point with density of states (68 atoms, 36 k-points, 336-point k-mesh for the density of states): 9.3 min on 16 vCPUs (Intel Xeon)."]}}